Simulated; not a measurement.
{"formula": "H2SO4", "space_group": "P2_1/c", "property": "Bader charges", "method": {"name": "r²SCAN+rVV10, with Bader's analysis of the density", "program": "our DFT code", "known_error": "In our tests on over 100 crystals, our DFT code's and VASP's mean charges of an element differed by 0.01 e in the median, and by about 0.3 e at most, in perchlorates, where our DFT code's match a calculation with all the electrons."}, "notes": ["Sites are numbered by element in the order of the structure's list, and are given only where an element's atoms differ by 0.05 e or more.", "A Bader charge is not an oxidation state: in a salt it's usually smaller, and in an alloy it also counts how the atoms share the space.", "Our own script averages the atoms' charges, and gives any maximum of the density on a bond between two like atoms of a non-metal or metalloid to those atoms.", "The remaining notes are on the crystal's structure and ground state.", "In a crystal of molecules, the gap in r²SCAN+rVV10 was typically 35 to 45% narrower than by G₀W₀ in our tests."], "values": {"mean_charges_e": {"H": 0.68, "S": 4.05, "O": -1.35}, "charges_of_unlike_sites_e": {"O1": -1.39, "O2": -1.32, "O3": -1.39, "O4": -1.31}, "mean_basin_volumes_Å3": {"H": 1.4, "S": 3.6, "O": 15.6}}, "structure": {"cell": {"a": 7.626, "b": 4.539, "c": 8.357, "beta": 107.89}, "sites": [["H", "4e", 0.0846, 0.2233, 0.426], ["H", "4e", 0.3804, 0.1757, 0.8122], ["S", "4e", 0.2367, 0.5716, 0.823], ["O", "4e", 0.087, 0.5395, 0.6693], ["O", "4e", 0.1807, 0.0682, 0.4689], ["O", "4e", 0.3059, 0.6405, 0.3761], ["O", "4e", 0.4046, 0.1092, 0.3114]], "relaxed_in": "r²SCAN+rVV10", "starting_structure": "a calculated one from the Materials Project"}, "ground_state": {"method": "r²SCAN+rVV10", "program": "our DFT code", "energy_above_hull_meV_per_atom": 0, "magnetic_order": "none"}, "run_times": {"this_property": ["Our DFT code, r²SCAN+rVV10 single point with Bader charges (28 atoms, 140 k-points): 11 s on 16 vCPUs (Intel Xeon)."]}}